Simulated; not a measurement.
{"formula": "La3Fe", "space_group": "Pnma", "property": "altermagnetism and spin splitting", "method": {"name": "r²SCAN", "program": "The DFT code and BoltzTraP2 26.3.1", "known_error": "Its classing of a given order agreed with a second analysis for all 137 antiferromagnets in our tests, and r²SCAN overstated the largest splitting by 40% in the one metal that we set against photoemission (Yang et al., arXiv:2405.12575)."}, "notes": ["In the calculated order, spins are opposed in all of the Fe–Fe pairs at 4.79 Å and in none at 5.21 Å. The real crystal's pattern can be another.", "The remaining notes are on the crystal's structure and ground state.", "r²SCAN puts the magnetic metals Cr, Fe and Co too low in energy beside many of their compounds, so one that has been made can seem unstable, most of all where that element is among its competing phases.", "r²SCAN can give a metal moments that are too large, or that the real one lacks, and can choose the wrong order."], "caution": "Some of these results are doubtful; see the notes after them.", "values": {"is_altermagnet": true, "largest_spin_moment_within_a_sphere_μB": 1.9, "wave_type": "d", "mean_splitting_in_the_top_1_eV_of_filled_states_eV": 0.035, "mean_splitting_in_the_bottom_1_eV_of_empty_states_eV": 0.036, "largest_splitting_in_those_filled_states_eV": 0.201, "largest_spin_polarisation_of_a_current_percent": 15, "is_clearly_below_other_sorts_of_order": false, "best_other_order_less_best_altermagnet_meV_per_magnetic_atom": 3.1}, "structure": {"cell": {"a": 7.296, "b": 9.726, "c": 6.945}, "sites": [["La", "4c", 0.0819, 0.25, 0.1191], ["La", "8d", 0.1603, 0.0633, 0.6642], ["Fe", "4c", 0.374, 0.25, 0.9736]], "relaxed_in": "r²SCAN", "starting_structure": "a guess, made by putting other elements into another crystal's structure, and relaxing or resizing it with learned potentials"}, "ground_state": {"method": "r²SCAN", "program": "dft", "energy_above_hull_meV_per_atom": 146, "magnetic_order": "antiferromagnetic"}, "notes_on_the_results": {"notes": ["It is an altermagnet, of d-wave type. No translation or inversion takes one spin's atoms to the other's, but a twofold screw rotation does. So the two spins' bands are split, with a sign that changes across two surfaces through Γ. Of the orders that were searched, the best that isn't an altermagnet lies within 4 meV per Fe of it, which is too close to rank. That compares the best order of each sort on the structure and k-points of the search's rougher runs, and so leaves out what each gains by relaxing. An order that alternates from cell to cell is no altermagnet. For each of the 7 distinct ways to double the cell, the one that is most like this order was also run, with no atom moved from this order's own relaxed structure. The lowest of those, which alternates across the (010) planes, lies 33 meV per Fe higher. The energy that is given for the best other order counts the lowest of the doubled cells too.", "The splittings leave out spin–orbit coupling, and are between each band and the same band of the other spin at its k-point. A mean splitting is over a mesh of 251 k-points that is skewed to keep off the planes where symmetry allows no splitting. The largest splitting found in the top 1 eV of the filled states is 0.20 eV, between −0.85 and −0.65 eV from the Fermi level, at a point near k = (0.2, 0.29, 0.12). Bands are paired in order of energy, which understates a splitting where they cross. By BoltzTraP2, at 300 K and with one relaxation time for both spins, a current is polarised by up to 15%, one way along [1 0 1] and the other way along [1 0 −1]. Here k is in the reciprocal axes of the conventional cell."]}, "run_times": {"this_property": ["r²SCAN single point with band energies (16 atoms, 200 k-points, bands at 125 k-points, spin-polarised): 82 s on 16 vCPUs (AMD EPYC).", "BoltzTraP2, band interpolation and Boltzmann transport for one spin (16 atoms, 15 bands, 129 irreducible k-points): 2 s on 16 vCPUs (AMD EPYC).", "r²SCAN single point, 8 runs (spin-polarised): from 77 s (16 atoms, 128 k-points) to 3.6 min (32 atoms, 4×4×4 k-mesh) on 16 vCPUs (Intel Xeon), summing to 19 min.", "Together these used 5.4 vCPU-hours."]}}